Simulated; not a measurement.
{"formula": "C6H4Br2ClN", "space_group": "P2_1/c", "property": "refractive index and optical absorption", "method": {"name": "r²SCAN+rVV10 by independent particles, moved to HSE06's gap, without excitons, local fields, phonons or spin–orbit coupling", "program": "dft", "known_error": "In our tests on three crystals of molecules or rare-gas atoms the refractive index was 6 to 9% too high, partly because their relaxed cells are denser than the measured ones."}, "notes": ["Local fields, which are strong in a molecule or a molecular ion, would lower the index most along its bonds, and can halve the birefringence.", "The onsets rest on HSE06's gap, which is too narrow in such crystals, and leave out excitons, which lower a real edge and so take back much of that error, or reverse it. In our two tests, that gap lay 0.3 and 0.4 eV above the measured edge of absorption.", "The remaining notes are on the crystal's structure and ground state.", "In a crystal of molecules, the gap in r²SCAN+rVV10 was typically 35 to 45% narrower than by G₀W₀ in our tests."], "caution": "The crystal's structure or ground state is in some doubt; see the notes after the results.", "values": {"refractive_index_at_long_wavelengths": 1.88, "electronic_permittivity": 3.54, "refractive_index_at_589_nm": 1.94, "refractive_index_at_589_nm_by_polarisation": {"along b": 1.7, "nearly perpendicular to the bc plane": 1.99, "at 4° from c": 2.1}, "birefringence_at_long_wavelengths": 0.356, "birefringence_at_589_nm": 0.402, "abbe_number": 21, "onset_of_direct_absorption_at_1_per_μm_eV": 4.28, "onset_above_band_gap_eV": 0.18, "onset_of_direct_absorption_at_10_per_μm_eV": 4.42, "direct_absorption_at_589_nm_per_μm": 0, "efficiency_of_an_ideal_solar_cell_0.5_μm_thick_by_direct_absorption_percent": 0.0}, "structure": {"cell": {"a": 13.068, "b": 3.832, "c": 16.668, "beta": 115.26}, "sites": [["C", "4e", 0.1457, 0.1833, 0.1605], ["C", "4e", 0.1664, 0.1087, 0.0876], ["C", "4e", 0.2241, 0.1172, 0.2484], ["C", "4e", 0.269, 0.5429, 0.6015], ["C", "4e", 0.3253, 0.5436, 0.7576], ["C", "4e", 0.349, 0.623, 0.6863], ["H", "4e", 0.1038, 0.1669, 0.0212], ["H", "4e", 0.1431, 0.1215, 0.81], ["H", "4e", 0.269, 0.2054, 0.3789], ["H", "4e", 0.4278, 0.7482, 0.6962], ["N", "4e", 0.2012, 0.1892, 0.3195], ["Br", "4e", 0.0031, 0.1285, 0.642], ["Br", "4e", 0.4343, 0.6657, 0.8729], ["Cl", "4e", 0.2972, 0.6438, 0.5114]], "relaxed_in": "r²SCAN+rVV10", "starting_structure": "a measured one from the Crystallography Open Database"}, "ground_state": {"method": "r²SCAN+rVV10", "program": "dft", "energy_above_hull_meV_per_atom": 262, "magnetic_order": "none"}, "notes_on_the_results": {"notes": ["Every transition is moved up by 0.89 eV, which makes the least direct gap 4.17 eV, as in HSE06. The band gap in HSE06 is 4.09 eV, and without phonons nothing is absorbed between the two.", "The transition across r²SCAN+rVV10's least direct gap, at Γ, is weak: its Kane energy 2|p|²/m is 0.03 eV, as a mean over polarisations. That is summed over the 2 transitions within about 0.03 eV of the lowest. The first transition at that point whose mean Kane energy is 1 eV or more lies 0.30 eV higher.", "The polarisations' onsets lie close together: their spread, from where one reaches 1 per μm to where all do, is 0.08 eV.", "Up to 11 eV, the mean ε₂, smoothed by 0.1 eV, has 6 peaks, of which the lowest in energy and the most prominent are 4.1 at 4.7 eV, 4.5 at 5.5 eV, 2.7 at 6.1 eV and 3.6 at 8.7 eV.", "The remaining notes are on the crystal's structure and ground state.", "Its volume ends 6% smaller than in the measured structure from which it began. The calculation leaves out thermal and zero-point expansion.", "Learned potentials relaxed some other structures of this formula and put them higher, and DFT didn't calculate them, so one may still be lower."]}, "run_times": {"this_property": ["HSE06 single point with band energies (56 atoms, 15 k-points, bands at 10 k-points): 49 s on 32 vCPUs (Intel Xeon).", "r²SCAN+rVV10 single point with independent-particle optics (56 atoms, 24 k-points, 12-point k-mesh for the optics, 271 bands, k·p interpolation between the k-points): 56 s on 16 vCPUs (Intel Xeon).", "r²SCAN+rVV10 single point with independent-particle optics (56 atoms, 24 k-points, 1 k-point for the optics, 86 empty bands): 43 s on 16 vCPUs (Intel Xeon).", "Together these used 53 vCPU-minutes."]}}